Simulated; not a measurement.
{"formula": "SrMnO3", "space_group": "Pm-3m", "property": "band gap", "method": {"name": "HSE06, without phonons or spin–orbit coupling", "program": "dft", "known_error": "In our tests on 44 magnetic insulators of 3d metals, HSE06 missed the measured gap, mostly an edge of absorption, by 0.7 eV on average, and was usually too wide."}, "notes": ["Whether the gap is direct is judged in the zone of the magnetic cell, which is twice as large as the crystal's primitive cell and folds its bands.", "The remaining notes are on the crystal's structure and ground state.", "r²SCAN+U can choose the wrong magnetic order, or give one to a crystal that really has none."], "values": {"band_gap_eV": 1.91, "gap_type": "direct", "least_direct_gap_eV": 1.91, "sizes_of_the_largest_moments_within_atomic_spheres_μB": {"Mn": 2.54}}, "measured": ["Measured on SrMnO3 (4H hexagonal perovskite, P63/mmc): band gap 2.5 eV (film, UV-Vis transmission).", "Measured: ordered moment 2.6 μB (cubic, for Mn, 77 K).", "Measured: ordered moment 2.6 μB (cubic perovskite, for Mn)."], "structure": {"cell": {"a": 3.798}, "sites": [["Sr", "1a", 0, 0, 0], ["Mn", "1b", 0.5, 0.5, 0.5], ["O", "3c", 0, 0.5, 0.5]], "relaxed_in": "r²SCAN+U (U = 1.7 eV on Mn)", "starting_structure": "a calculated one from the Materials Project"}, "ground_state": {"method": "r²SCAN+U", "program": "dft", "energy_above_hull_meV_per_atom": 40, "band_gap_eV": 0.83, "magnetic_order": "antiferromagnetic"}, "notes_on_the_results": {"notes": ["The remaining notes are on the crystal's structure and ground state.", "The crystal lies 40 meV per atom above another structure of this formula, one from the Materials Project in space group C222_1."]}, "run_times": {"this_property": ["HSE06 single point (10 atoms, 4×4×4 k-mesh, spin-polarised): 10 s on 16 vCPUs (AMD EPYC)."]}}